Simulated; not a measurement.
{"formula": "Gd11Y5O24", "space_group": "C2", "property": "surface energy and band edges", "of": {"face": "(0 0 1)", "terminations": ["GdO3, with GdY at 0.16 Å beneath it as cut", "GdO2, with O at 0.18 Å, 2 Y at 0.27 Å, O at 0.35 Å, GdO2 at 0.53 Å, GdO3 at 2.01 Å and 2 Gd at 2.17 Å beneath it as cut"]}, "method": {"name": "r²SCAN on a slab, with HSE06 for the band edges that are marked so", "program": "dft", "known_error": "Magnets with a gap are untested, and on ten faces of other crystals ionisation energies were on average 0.8 eV too low in r²SCAN and 0.4 eV off in HSE06, and up to 1.7 and 1.1 too low."}, "notes": ["The slab was started in the crystal's magnetic order, and no other was tried at the face.", "The band edges are the crystal's own, and leave out the face's states in the gap, which either side may hold.", "The moments are sizes, for each element's outermost atoms, however deep those lie. Each is within a sphere whose radius is about 0.4 of its atom's shortest bond, so a change in that bond at the face changes the value by that alone.", "The cut breaks 9.8 Gd–O (2.29 to 2.37 Å) and 4.9 Y–O (2.28 to 2.30 Å) bonds per nm², for the two new faces together.", "The slab's two sides differ, so its energy and stress are their means, and any pair of numbers is in the order of the terminations.", "The slab's atoms weren't shaken in DFT, so any distortion that orders the orbitals at the face may have been missed. In our tests with a U on six faces whose ions have a choice of orbitals, shaking lowered two surface energies, by 12 and 23%.", "The slab is bare and stoichiometric. A learned potential (PET-OMat, with Tb for Gd) chose its cut and starting positions, from which r²SCAN relaxed it, with its middle held. A reconstruction may have been missed.", "The remaining notes are on the crystal's structure and ground state.", "The gap in r²SCAN is typically 20 to 30% too narrow, by our tests.", "r²SCAN can choose the wrong magnetic order, or give one to a crystal that really has none."], "caution": "Some of these results are doubtful; see the notes after them.", "values": {"mean_surface_energy_J_per_m2": 1.26, "ionisation_energy_eV": [4.82, 5.08], "electron_affinity_eV": [0.71, 0.97], "ionisation_energy_hse06_eV": [5.57, 5.84], "electron_affinity_hse06_eV": [0.28, 0.55], "filled_surface_states_above_valence_top_eV": 0.36, "empty_surface_states_below_conduction_bottom_eV": 0.61, "mean_tensile_surface_stress_averaged_over_directions_N_per_m": 0.2, "outer_atoms_move_out_from_slab_middle_A": [{"Gd": -0.17, "O": -0.1}, {"O": -0.08, "Gd": -0.17}], "moment_within_spheres_of_topmost_atoms_μB": [{"Gd": 6.77}, {"Gd": 6.77}], "their_moment_within_spheres_in_the_crystal_μB": [{"Gd": 6.85}, {"Gd": 6.85}]}, "structure": {"cell": {"a": 15.182, "b": 10.738, "c": 10.741, "beta": 134.95}, "sites": [["Gd", "2a", 0, -0.0003, 0], ["Gd", "2a", 0, 0.5, 0], ["Gd", "2b", 0, 0.4355, 0.5], ["Gd", "4c", 0.2173, 0.9673, 0.4679], ["Gd", "4c", 0.2181, 0.4677, 0.9682], ["Gd", "4c", 0.2495, 0.217, 0.7171], ["Gd", "4c", 0.2498, 0.7182, 0.7816], ["Y", "2b", 0, 0.9346, 0.5], ["Y", "4c", 0.0005, 0.217, 0.7499], ["Y", "4c", -0.0002, 0.7181, 0.2502], ["O", "4c", 0.0962, 0.0871, 0.4871], ["O", "4c", 0.0976, 0.3463, 0.9868], ["O", "4c", 0.0978, 0.5892, 0.7084], ["O", "4c", 0.0978, 0.8463, 0.2086], ["O", "4c", 0.1279, 0.8588, 0.7786], ["O", "4c", 0.1288, 0.0783, 0.9769], ["O", "4c", 0.1287, 0.3563, 0.4761], ["O", "4c", 0.1288, 0.5782, 0.2814], ["O", "4c", 0.1375, 0.816, 0.5175], ["O", "4c", 0.1394, 0.6204, 0.0179], ["O", "4c", 0.1396, 0.1202, 0.2616], ["O", "4c", 0.1396, 0.3155, 0.7608]], "relaxed_in": "r²SCAN", "starting_structure": "a guess, made by putting other elements into another crystal's structure, and relaxing or resizing it with learned potentials", "slab": {"atoms": 120, "thickness_A": 22.8, "surface_cell": {"a": 9.3, "b": 9.3, "gamma": 109.5}}}, "ground_state": {"method": "r²SCAN", "program": "dft", "energy_above_hull_meV_per_atom": 0, "magnetic_order": "ferrimagnetic"}, "notes_on_the_results": {"notes": ["The lowest of the face's empty states lies only 1.32 eV under the lower of the two vacuum levels. If it's on that side, it may reach well outside the face.", "Another cut of this face gives 1.25 J/m², as the mean of its two sides."]}, "run_times": {"this_property": ["The learned potential PET-OMat, first guess at the structure, which DFT may not use (40 atoms): 12 s on 4 vCPUs (Intel Xeon).", "The learned potential PET-OMat, screening and relaxations of candidate slabs, 4 runs: from 62 s (at most 96 atoms, 1 face) to 3.0 min (at most 96 atoms, 7 faces) on 16 vCPUs (Intel Xeon), summing to 8.5 min.", "r²SCAN single point, 23 runs (spin-polarised): from 51 s (40 atoms, 36 k-points) to 6.4 min (120 atoms, 9 k-points, cell with vacuum) on 16 vCPUs, summing to 73 min.", "r²SCAN relaxation in a fixed cell, 9 runs (4 k-points, spin-polarised, cell with vacuum): from 59 s (80 atoms, 5 steps) to 9.3 min (160 atoms, 5 steps) on 16 vCPUs, summing to 37 min.", "r²SCAN relaxation in a fixed cell (240 atoms, 4 k-points, spin-polarised, cell with vacuum, 5 steps): 9.0 min on 32 vCPUs (Intel Xeon).", "r²SCAN single point with band energies (240 atoms, 4 k-points, bands at 14 k-points, spin-polarised, cell with vacuum): 19 min on 32 vCPUs (Intel Xeon).", "r²SCAN single point with band energies, 6 runs (spin-polarised): from 13 s (40 atoms, 16 k-points, bands at 1 k-point) to 13 min (120 atoms, 9 k-points, bands at 14 k-points, cell with vacuum) on 16 vCPUs, summing to 33 min.", "HSE06 single point with band energies (40 atoms, 2×2×2 k-mesh, bands at 1 k-point, spin-polarised): 72 s on 32 vCPUs (AMD EPYC).", "HSE06 single point, 5 runs (spin-polarised, cell with vacuum): from 3.1 min (80 atoms, 4 k-points) to 9.9 min (160 atoms, 1 k-point) on 16 vCPUs, summing to 36 min.", "Together these used 66 vCPU-hours.", "These runs were for 5 cuts of its faces together."]}}